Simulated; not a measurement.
{"formula": "VNiRuGa", "space_group": "I-4m2", "property": "Bader charges", "method": {"name": "r²SCAN, with Bader's analysis of the density", "program": "our DFT code", "known_error": "In our tests on over 100 crystals, our DFT code's and VASP's mean charges of an element differed by 0.01 e in the median, and by about 0.3 e at most, in perchlorates, where our DFT code's match a calculation with all the electrons."}, "notes": ["A Bader charge is not an oxidation state: in a salt it's usually smaller, and in an alloy it also counts how the atoms share the space.", "Our own script averages the atoms' charges, and gives any maximum of the density on a bond between two like atoms of a non-metal or metalloid to those atoms.", "Electrons between the atoms, as in an electride, count as an atom's unless the density has a maximum there."], "structure": {"cell": {"a": 3.832, "c": 6.902}, "sites": [["V", "2a", 0, 0, 0], ["Ni", "2c", 0, 0.5, 0.25], ["Ru", "2d", 0, 0.5, 0.75], ["Ga", "2b", 0, 0, 0.5]], "relaxed_in": "r²SCAN", "starting_structure": "a calculated one from the Alexandria database"}, "values": {"mean_charges_e": {"V": 1.12, "Ni": -0.38, "Ru": -0.9, "Ga": 0.17}, "mean_basin_volumes_Å3": {"V": 9.5, "Ni": 12.2, "Ru": 16.9, "Ga": 12.0}}, "ground_state": {"method": "r²SCAN", "program": "our DFT code", "energy_above_hull_meV_per_atom": 59, "magnetic_order": "none"}, "run_times": {"this_property": ["Our DFT code, r²SCAN single point with Bader charges (4 atoms, 4,500 k-points): 40 s on 4 vCPUs (AMD EPYC)."]}}